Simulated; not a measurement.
{"formula": "ScNbAl2", "space_group": "P4/mmm", "property": "optical response and colour of a metal", "method": {"name": "r²SCAN", "program": "dft", "known_error": "In our tests on 21 metals, its reflectance near 633 nm missed the measured one by 4 percentage points in the median, but by 19 to 28 in copper, TiN and AuAl₂, and in an earlier test by 38 in VN."}, "notes": ["The spectrum is that of independent particles, without local fields or spin–orbit coupling. The free electrons' damping isn't calculated, but taken as 0.1 eV. The transitions between bands are smeared by 0.1 eV, and their lifetimes, which would smooth peaks and dips, are left out.", "A reflectance is a flat surface's at normal incidence, and the colour is that of its mirror reflection in daylight. They and ε are means over polarisations. The film is free-standing and has that mean ε, and the sunlight is AM1.5G. The sphere is far smaller than the wavelength, and a value for a range is a mean over photon energy. The dip is the lowest clear local minimum from 390 to 750 nm, and its place is only rough.", "The lowest plasmon is taken as the first energy at which ε₁ rises through zero with an ε₂ under 2, or under 5 if that zero is sharp. The strongest peak of energy loss can lie far higher. Over 8 eV ε₁ often grazes zero, so the plasmon can be many eV wide, and another zero could have counted. Its energy hasn't been tested against measurement."], "structure": {"cell": {"a": 4.155, "c": 4.097}, "sites": [["Sc", "1a", 0, 0, 0], ["Nb", "1c", 0.5, 0.5, 0], ["Al", "2e", 0, 0.5, 0.5]], "relaxed_in": "r²SCAN", "starting_structure": "a calculated one from the Alexandria database"}, "values": {"unscreened_plasma_energy_of_free_electrons_eV": 4.84, "polarisation_of_plasmon_and_onset": "none, as they are those of the mean ε", "lowest_plasmon_eV": 16.27, "interband_onset_eV": null, "reflectance_percent": {"450 nm": 47, "550 nm": 48, "633 nm": 52, "650 nm": 52}, "permittivity_at_633_nm": {"ε1": -1.2, "ε2": 17}, "dip_in_reflectance": {"wavelength_nm": 490, "reflectance_percent": 45}, "interband_ε2": {"0.5 eV": 56, "0.75 eV": 33, "1 eV": 29, "1.25 eV": 19, "1.5 eV": 18, "2 eV": 16, "3 eV": 14, "5 eV": 8.6}, "plasmonic_quality_−ε1/ε2_at_633_nm": 0.07, "colour_CIELAB": {"L*": 75, "a*": 4, "b*": 2, "C*": 4}, "sunlight_absorbed_by_an_opaque_piece_percent": 42, "daylight_through_a_10_nm_film_percent": 30, "width_of_hyperbolic_range_eV": 0.0, "absorption_of_a_small_sphere_in_water_um2_per_um3": {"400 to 700 nm": 16, "700 to 1350 nm": 6.7}, "mean_interband_ε2_from_800_to_2500_nm": 28}, "ground_state": {"method": "r²SCAN", "program": "dft", "energy_above_hull_meV_per_atom": 107, "magnetic_order": "none"}, "notes_on_the_results": {"notes": ["The free electrons' plasma energy is 4.84 eV (4.8 across c and 4.9 along c). The mean ε₁ first rises through zero at 2.27 eV, but with an ε₂ of 14 that is too damped to count as a plasmon. The lowest zero that is sharp, or has little loss, is the plasmon at 16.27 eV.", "The mean ε₂ of the transitions between bands is already over 1 at 0.3 eV, the lowest energy that is looked at, so no onset is given. A clear window, in which it stays under 1 just above the plasmon, is looked for only where the plasmon lies under 5 eV.", "At 633 nm, depending on the polarisation, it reflects 54% across c and 47% along c, a contrast of 8 points by the unrounded values.", "The absorption of a small sphere of it in water has no strong, clear peak between 0.5 and 5 eV, but rises to 60 μm² per μm³ by 5 eV. The sphere's plasmon needs ε₁ near −3.5 and a small ε₂.", "From 5.26 eV to 6.71 eV, ε₁ is negative for one polarisation and positive for another, and that is the widest of several such stretches. But to count as hyperbolic it has to be larger in size than ε₂ in both, and no such range is 0.05 eV wide. Within that stretch it comes nearest at 5.76 eV, where ε is −1.8 + 9.0i across c and 0.67 + 7.2i along c."]}, "run_times": {"this_property": ["r²SCAN single point with independent-particle optics (4 atoms, 864 k-points, 50 bands, k·p interpolation between the k-points): 23 s on 4 vCPUs (AMD EPYC)."]}}